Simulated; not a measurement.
{"formula": "Li2BeSiTe4", "space_group": "I-4", "property": "phonon spectrum", "method": {"name": "harmonic phonons by finite displacements in r²SCAN+rVV10", "program": "The DFT code for the forces and phonopy 4.13 for the interpolation, with our own scripts for the force constants and sums", "known_error": "In our tests of r²SCAN on insulators without moments, the highest optical frequency at Γ, without any longitudinal shift, was typically 1.3% from the measured one (91 crystals) and the entropy at 298 K 1.2% (62), with nine in ten within about 6 and 4%, but one soft polar mode was 30% too low."}, "notes": ["The force constants are from frozen waves at 4 distinct wavevectors, on a superlattice that is at least 12 Å across.", "The LO–TO splitting is from Born charges and ε∞ found by perturbation theory with r²SCAN.", "The optical frequencies at Γ are without the shift of the longitudinal modes.", "The sums over the modes are given whether or not the crystal survives to each temperature, and leave out anharmonicity and thermal expansion.", "An instability between the calculated wavevectors could be missed, as could a weak one to a uniform strain.", "The Debye temperature is that of a Debye spectrum with the same mean frequency, and can lie far from the usual one, which rests on the sound waves.", "The dispersion's lines are in the reciprocal axes of the conventional cell, and run from Γ up to the wave that doubles the primitive cell. A point with * is interpolated, which is least sure for the lowest branches, and can make a real mode imaginary. At ζ = 0 the longitudinal modes have their shift for that direction.", "Wavevectors q are in the reciprocal axes of the conventional cell.", "The values leave out spin–orbit coupling.", "The remaining notes are on the crystal's structure and ground state.", "The gap in r²SCAN+rVV10 is typically 20 to 30% too narrow, by our tests.", "With spin–orbit coupling a gap in r²SCAN+rVV10 is usually too narrow, so it needn't be nearer the real one than the gap without."], "structure": {"cell": {"a": 6.278, "c": 10.99}, "sites": [["Li", "2a", 0, 0, 0], ["Li", "2c", 0, 0.5, 0.25], ["Be", "2b", 0, 0, 0.5], ["Si", "2d", 0, 0.5, 0.75], ["Te", "8g", 0.2149, 0.2483, 0.6195]], "relaxed_in": "r²SCAN+rVV10", "starting_structure": "a calculated one from the Alexandria database"}, "values": {"has_imaginary_modes": false, "highest_frequency_cm-1": 470, "optical_frequencies_at_gamma_cm-1": [54, 54, 95, 99, 101, 101, 106, 120, 153, 281, 292, 298, 298, 339, 339, 339, 353, 353, 414, 444, 444], "highest_longitudinal_frequency_at_gamma_cm-1": 461, "frequencies_at_zone_boundary_cm-1": {"q = (1/2, 0, 1/2)": [33, 44, 57, 64, 76, 82, 85, 87, 97, 108, 122, 149, 281, 288, 301, 306, 335, 339, 348, 352, 375, 405, 453, 460], "q = (0, 0, 1)": [46, 46, 66, 66, 73, 73, 76, 76, 87, 95, 135, 148, 287, 289, 298, 298, 330, 330, 360, 360, 368, 414, 470, 470], "q = (1/2, 1/2, 0)": [46, 47, 49, 49, 61, 64, 82, 88, 111, 115, 135, 148, 284, 296, 302, 302, 337, 347, 349, 358, 369, 412, 445, 460]}, "dispersion_cm-1": {"(ζ, 0, 0)": {"ζ = 0": [0, 0, 0, 54, 54, 95, 99, 101, 101, 106, 120, 153, 281, 292, 298, 308, 339, 339, 339, 353, 371, 414, 444, 461], "ζ = 1/4*": [25, 29, 41, 52, 61, 84, 93, 97, 104, 107, 122, 151, 281, 290, 299, 308, 337, 339, 342, 352, 372, 410, 447, 460], "ζ = 1/2*": [40, 49, 52, 61, 72, 79, 85, 91, 99, 106, 124, 148, 281, 288, 301, 307, 334, 341, 348, 353, 373, 405, 452, 460], "ζ = 3/4*": [44, 54, 57, 63, 68, 74, 83, 88, 92, 101, 129, 147, 284, 288, 300, 303, 332, 335, 354, 361, 370, 409, 462, 466], "ζ = 1": [46, 46, 66, 66, 73, 73, 76, 76, 87, 95, 135, 148, 287, 289, 298, 298, 330, 330, 360, 360, 368, 414, 470, 470]}, "(ζ, ζ, 0)": {"ζ = 0": [0, 0, 0, 54, 54, 95, 99, 101, 101, 106, 120, 153, 281, 292, 298, 308, 339, 339, 339, 353, 371, 414, 444, 461], "ζ = 1/8*": [19, 22, 30, 54, 56, 89, 93, 101, 103, 106, 122, 152, 281, 291, 299, 308, 338, 339, 340, 354, 371, 412, 446, 460], "ζ = 1/4*": [35, 40, 50, 57, 58, 78, 81, 98, 102, 110, 128, 150, 281, 291, 301, 306, 337, 341, 343, 356, 370, 408, 448, 458], "ζ = 3/8*": [44, 47, 50, 55, 63, 69, 74, 95, 104, 114, 133, 149, 283, 294, 302, 304, 337, 346, 347, 357, 369, 410, 447, 459], "ζ = 1/2": [46, 47, 49, 49, 61, 64, 82, 88, 111, 115, 135, 148, 284, 296, 302, 302, 337, 347, 349, 358, 369, 412, 445, 460]}, "(0, 0, ζ)": {"ζ = 0": [0, 0, 0, 54, 54, 96, 99, 101, 101, 106, 120, 153, 287, 292, 298, 298, 339, 339, 353, 353, 366, 419, 444, 444], "ζ = 1/4*": [16, 16, 25, 55, 55, 92, 94, 99, 99, 109, 123, 152, 287, 291, 298, 298, 336, 336, 356, 356, 366, 418, 448, 448], "ζ = 1/2*": [31, 31, 49, 56, 56, 84, 87, 92, 92, 109, 128, 150, 287, 290, 298, 298, 332, 332, 359, 359, 367, 417, 457, 457], "ζ = 3/4*": [42, 42, 60, 60, 67, 76, 82, 83, 83, 103, 133, 149, 287, 289, 298, 298, 331, 331, 360, 360, 368, 415, 466, 466], "ζ = 1": [46, 46, 66, 66, 73, 73, 76, 76, 87, 95, 135, 148, 287, 289, 298, 298, 330, 330, 360, 360, 368, 414, 470, 470]}}, "density_of_states": {"bin_width_cm-1": 25, "percent_of_modes": [1, 9, 14, 12, 8, 6, 1, 0, 0, 0, 0, 9, 7, 11, 10, 0, 4, 1, 7]}, "mean_frequency_cm-1": 218, "mean_frequency_by_element_cm-1": {"Li": 304, "Be": 419, "Si": 326, "Te": 99}, "debye_temperature_of_the_mean_frequency_K": 419, "widest_gap_cm-1": 127, "branch_groups": [{"branches": 11, "range_cm-1": [0, 135], "kinetic_energy_percent": {"Te": 94}}, {"branches": 1, "range_cm-1": [146, 153], "kinetic_energy_percent": {"Te": 99}}, {"branches": 4, "range_cm-1": [280, 308], "kinetic_energy_percent": {"Li": 92}}, {"branches": 5, "range_cm-1": [330, 375], "kinetic_energy_percent": {"Si": 48, "Li": 40}}, {"branches": 1, "range_cm-1": [405, 419], "kinetic_energy_percent": {"Be": 84}}, {"branches": 2, "range_cm-1": [444, 470], "kinetic_energy_percent": {"Be": 90}}], "zero_point_energy_meV_per_atom": 40.6, "vibrational_free_energy_meV_per_atom": {"50 K": 40, "100 K": 35, "200 K": 15, "298 K": -14, "600 K": -144, "1000 K": -374}, "vibrational_entropy_J_per_K_mol_atoms": {"50 K": 5.6, "100 K": 12.8, "200 K": 24.2, "298 K": 32.5, "600 K": 48.8, "1000 K": 61.3}, "isochoric_heat_capacity_J_per_K_mol_atoms": {"50 K": 8.1, "100 K": 13.2, "200 K": 19.5, "298 K": 22.1, "600 K": 24.2, "1000 K": 24.7}, "isochoric_specific_heat_at_298_K_J_per_g_K": 0.315, "mean_on_site_force_constant_N_per_m": {"Li": 39, "Be": 96, "Si": 190, "Te": 111}, "rms_displacement_along_one_axis_at_298_K_Å": {"Li": 0.165, "Be": 0.127, "Si": 0.11, "Te": 0.121}, "rms_displacement_along_one_axis_at_0_K_Å": {"Li": 0.096, "Be": 0.073, "Si": 0.051, "Te": 0.043}, "rms_displacement_by_axis_at_298_K_Å": {"Li": {"c": 0.184, "perpendicular to c": 0.154}, "Be": {"c": 0.125, "perpendicular to c": 0.128}, "Si": {"c": 0.108, "perpendicular to c": 0.111}, "Te": {"c": 0.127, "perpendicular to c": 0.118}}}, "ground_state": {"method": "r²SCAN+rVV10", "program": "dft", "energy_above_hull_meV_per_atom": 7, "magnetic_order": "none"}, "notes_on_the_results": {"notes": ["The zone's boundary is listed only where a wave doubles the cell. The softest mode there has 92% of its kinetic energy on Te. Te moves furthest."]}, "run_times": {"this_property": ["r²SCAN+rVV10 single point (8 atoms, 128 k-points): 19 s on 4 vCPUs (Intel Xeon).", "r²SCAN+rVV10 single point, 58 runs: from 4 s (8 atoms, 128 k-points) to 32 s (16 atoms, 64 k-points) on 16 vCPUs, summing to 13 min.", "r²SCAN DFPT permittivity and Born charges with their ground state (8 atoms, 75 k-points, further k-points of its own for the field's response): 25 s on 16 vCPUs (Intel Xeon).", "phonopy, phonon spectrum and thermal properties from given force constants (8 atoms): 2 s on 4 vCPUs (AMD EPYC).", "phonopy, phonon density of states from given force constants (8 atoms): 1 s on 4 vCPUs (AMD EPYC).", "phonopy, phonon dispersion from given force constants (8 atoms): 1 s on 4 vCPUs (AMD EPYC).", "Together these used 3.7 vCPU-hours."]}}